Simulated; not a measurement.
{"formula": "Sr3SbBO3", "space_group": "P6_3/mmc", "property": "point defect", "of": {"defect": "O vacancy"}, "method": {"name": "r²SCAN supercell at one k-point, searched from several starting structures in PBEsol, corrected for its size, and set against HSE06's band edges", "program": "VASP 6.6.1, with our DFT code for the band edges and the permittivity, and pydefect 0.10.1 for the correction", "known_error": "Seven anion vacancies' levels were 0.6 eV from measured ones on average; formation energies were 0.5 eV off for Schottky and Frenkel pairs, nearly all in halides, and a like calculation of neutral oxygen vacancies was 0.8 eV off."}, "notes": ["Charges from +2 to −2 were calculated, in a supercell of 64 atoms whose images lie 10.7 Å apart. There, at one mean-value k-point, away from Γ, VASP relaxed eight defect structures with PBEsol, and then, with r²SCAN, the best at each charge that the defect held. A relaxation stops, often at its first step in the second functional, once it is predicted to gain under 4 meV more in the first or 8 meV in the second, and that gain is counted. One that runs out of steps may have up to 50 meV left. The size correction (after Kumagai and Oba) uses a static permittivity of 10.4 to 11.3 by axis.", "O₂ is taken as no richer than at 1000 K and 1 bar, and all else is at 0 K.", "The remaining notes are on the crystal's structure and ground state.", "The gap in r²SCAN is typically 20 to 30% too narrow, by our tests.", "With spin–orbit coupling a gap in r²SCAN is usually too narrow, so it needn't be nearer the real one than the gap without."], "values": {"host_band_gap_eV": 2.93, "stable_charges": [2, 1, 0], "transition_levels": [{"charges": "+2/+1", "above_valence_band_eV": 0.39, "below_conduction_band_eV": 2.53}, {"charges": "+1/0", "above_valence_band_eV": 0.97, "below_conduction_band_eV": 1.96}], "formation_energy_with_fermi_level_at_valence_band_top_eV": {"+2": 0.07, "+1": 0.46, "0": 1.43, "-1": 4.5, "-2": 7.87}, "formation_energy_with_fermi_level_in_mid_gap_eV": 1.43, "growth_for_these_energies": {"favours_the_defect": "most", "chemical_potentials_from_elements_at_0_K_eV": {"O": -5.24}, "in_equilibrium_with": ["solid SrB₆ from the Materials Project", "solid Sr₄Sb₂O from the Materials Project", "solid SrO from the Materials Project"]}, "opposite_growth": {"chemical_potentials_from_elements_at_0_K_eV": {"O": -3.51}, "in_equilibrium_with": ["elemental Sb", "solid Sr₃(BO₃)₂ from the Materials Project", "solid SrO from the Materials Project"], "adds_to_formation_energy_eV": 1.73}, "unpaired_electrons": {"+2": 0, "+1": 1, "0": 0}, "capture_of_a_carrier": {"charge_before": 1, "captures": "electron", "zero_phonon_line_eV": 1.96, "relaxation_energy_eV": 0.9, "mean_phonon_energy_meV": 73, "huang_rhys_factor": 12.4, "classical_barrier_to_nonradiative_capture_eV": 0.31, "emission_peak_if_radiative_eV": 1.05, "emission_width_at_300_K_eV": 0.64}}, "structure": {"cell": {"a": 5.344, "c": 13.673}, "sites": [["Sr", "2b", 0, 0, 0.25], ["Sr", "4f", "1/3", "2/3", 0.6112], ["Sb", "2a", 0, 0, 0], ["B", "2c", "1/3", "2/3", 0.25], ["O", "6h", 0.4829, 0.9658, 0.25]], "relaxed_in": "r²SCAN", "starting_structure": "a calculated one, made by putting other elements into a structure from the Materials Project or the Crystallography Open Database and relaxing it with the learned potential PET-OMat"}, "ground_state": {"method": "r²SCAN", "program": "our DFT code", "energy_above_hull_meV_per_atom": 0, "magnetic_order": "none"}, "notes_on_the_results": {"notes": ["Aligned by the mean electrostatic potential, HSE06's valence-band top lies 0.24 eV below r²SCAN's, and its conduction-band bottom 0.12 eV above r²SCAN's, whose gap is 2.57 eV with the supercell's settings. These values leave out spin–orbit coupling, which narrows the ground state's gap by 0.15 eV. Unless it is said below, a deep level stays put while those edges move, so its depth changes by that edge's shift.", "No negative state was found to be stable in the gap (though the crossing (0/−1) lies only 0.14 eV inside the conduction band).", "At a charge of +2, its nearest B (at first 1.38 Å away) moves about 0.45 Å outwards. At a charge of +1, with one unpaired electron and 79% of the atoms' spin on one B and two O, its nearest B (at first 1.38 Å away) moves about 0.1 Å outwards. At a charge of 0, its nearest B (at first 1.38 Å away) moves about 0.1 Å inwards.", "At a charge of +1 the defect can capture an electron from the conduction-band bottom, which frees 1.96 eV. The atoms then move, by 2.9 amu^½ Å in mass-weighted distance, and give 0.90 eV to phonons, so the emission peaks at 1.05 eV. Of that relaxation, 0.20 eV is the correction for the cell's size, mostly for the ions' polarisation beyond it. The motion and its forces are only those within the cell. By the forces that set off that motion, the phonons' mean energy is 73 meV, and so the Huang–Rhys factor is 12. That makes the band 0.61 eV wide at half its height in the cold, and 0.64 eV at 300 K. The two states' parabolas cross 0.31 eV up, which is the classical barrier to capture without light. Any error in HSE06's gap passes into these energies. Stiff modes rule the phonons' mean energy, so the Huang–Rhys factor is a lower bound. In our tests in GaN, this method's emission peaks were 0.15 to 0.9 eV too low.", "At a charge of −1 and −2, where it isn't stable, the last carriers may be the band's own, which only so small a cell holds near the defect. By this method, the last hole at a charge of +2 is bound hardly more deeply, if at all, than one that traps itself in the perfect crystal, which gains 0.32 eV with its self-interaction avoided. So it may belong or pass to the host, and that charge may not be stable. HSE06 often makes so wide a gap too narrow, by a few tenths of an eV or, in the widest, by over 2 eV, so levels may lie further from one edge or both than is given, and one just inside the true gap may be missed. The edges' error also passes into the formation energies of charged states, and of those with a shallow or localised carrier."]}, "run_times": {"this_property": ["Our DFT code, r²SCAN single point (16 atoms, 50 k-points): 6 s on 4 vCPUs (AMD EPYC 9R45).", "Our DFT code, HSE06 single point with band energies (16 atoms, 50 k-points, bands at 3 k-points): 56 s on 16 vCPUs (AMD EPYC).", "Our DFT code, r²SCAN single point with band energies (16 atoms, 108 k-points, bands at 4 k-points): 11 s on 4 vCPUs (Intel Xeon Platinum 8375C).", "Our DFT code, r²SCAN DFPT Γ-point phonons, permittivity and Born charges with their ground state (16 atoms, 50 k-points, further k-points of its own for the field's response): 5.2 min on 4 vCPUs (Intel Xeon Platinum 8175M).", "pydefect, finite-size charge corrections, 12 runs: 2 to 9 s each on 4 vCPUs, summing to 38 s.", "Its runs, timed or not, include those on the perfect crystal, and any on an element, but not those behind its hull of competing phases."]}}